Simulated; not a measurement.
{"series": "Core levels after adsorption of Si2Cl6 on monoclinic HfO₂(-111)", "what_changes": "how the surface is ended", "about": "These values are gathered from the members' own records, and the series may have further members that aren't given here. A pair of members is compared in the methods that have both. The methods disagree on it if two put it in opposite orders, each by more than any stated margin, and it's otherwise too close to tell if one is within that margin. Signs are counted likewise. A percentage is null where the mean size is within the margin. Agreement between methods doesn't show that they're right.", "quantities": [{"quantity": "Si 2p3/2 binding energy from the clean face's vacuum level, in eV", "methods_and_checks": ["Plane-wave PAW DFT in VASP 6.6.1, as the difference of total energies with and without a core hole, corrected on a surface for the hole's periodic images. Each functional takes the same structure, which r²SCAN+rVV10 in our DFT code relaxed, mostly from a learned potential's proposal. Each element's binding energies are tied to one measured line, so the functionals' agreement on their size shows little, and it's their changes between members that test them. The runs have a frozen core, and on our test molecules r²SCAN's 2p shifts of Al, Si, P and S were on average 6 to 7% larger than all-electron PySCF's, by up to 0.6 eV, and some metals' were off by as large a share or more. A small shift whose initial- and final-state parts nearly cancel can be off by a larger one. A member with unlike atoms of an element gives the sort that its note names. Unless the quantity names an element, that atom can be of another element from one member to the next, as the one that binds comes first. Outside metals each face has its own zero, its vacuum level, so a change of binding energy between faces includes that of their potentials, and spectra wouldn't show it as it stands. Members can differ in their site and coverage, and their own records have the known errors."], "members": [{"member": "bare monoclinic HfO₂(-111)", "note": "2p3/2 of Si in Si2Cl6, bonded to 3 Cl and Si, and to O of the surface; its sort is unchecked against measurements", "r²SCAN": 107.51, "HSE06": 107.66, "PBEsol": 107.35}, {"member": "hydroxylated monoclinic HfO₂(-111), with 2.3 terminal OH and 2.3 bridging OH per nm²", "note": "2p3/2 of Si in Si2Cl6, bonded to 3 Cl and Si, and to 2 O of the surface; its own record has a doubt; its sort is unchecked against measurements", "r²SCAN": 107.27, "HSE06": 107.44, "PBEsol": 107.08}], "agreement": {"margin": 0.1, "all methods": {"on_each_member's_sign": {"agree": 2, "disagree": 0}, "on_each_pair's_order": {"agree": 1, "disagree": 0}}, "HSE06 against r²SCAN": {"on_each_member's_sign": {"agree": 2, "disagree": 0}, "on_each_pair's_order": {"agree": 1, "disagree": 0}, "mean_difference": 0.16, "mean_absolute_difference_as_percent_of_the_mean_size": 0.1, "mean_absolute_difference_in_changes_between_members_as_percent_of_their_mean_size": 8.3}, "PBEsol against r²SCAN": {"on_each_member's_sign": {"agree": 2, "disagree": 0}, "on_each_pair's_order": {"agree": 1, "disagree": 0}, "mean_difference": -0.175, "mean_absolute_difference_as_percent_of_the_mean_size": 0.2, "mean_absolute_difference_in_changes_between_members_as_percent_of_their_mean_size": 12.5}}}, {"quantity": "shift from free Si2Cl6's Si bonded to 3 Cl and Si, in eV", "methods_and_checks": ["Plane-wave PAW DFT in VASP 6.6.1, as the difference of total energies with and without a core hole, corrected on a surface for the hole's periodic images. Each functional takes the same structure, which r²SCAN+rVV10 in our DFT code relaxed, mostly from a learned potential's proposal. Each element's binding energies are tied to one measured line, so the functionals' agreement on their size shows little, and it's their changes between members that test them. The runs have a frozen core, and on our test molecules r²SCAN's 2p shifts of Al, Si, P and S were on average 6 to 7% larger than all-electron PySCF's, by up to 0.6 eV, and some metals' were off by as large a share or more. A small shift whose initial- and final-state parts nearly cancel can be off by a larger one. A member with unlike atoms of an element gives the sort that its note names. Unless the quantity names an element, that atom can be of another element from one member to the next, as the one that binds comes first. Outside metals each face has its own zero, its vacuum level, so a change of binding energy between faces includes that of their potentials, and spectra wouldn't show it as it stands. Members can differ in their site and coverage, and their own records have the known errors."], "members": [{"member": "bare monoclinic HfO₂(-111)", "note": "2p3/2 of Si in Si2Cl6, bonded to 3 Cl and Si, and to O of the surface; counted from free Si2Cl6's Si bonded to 3 Cl and Si; its sort is unchecked against measurements", "r²SCAN": -1.67, "HSE06": -1.64, "PBEsol": -1.7}, {"member": "hydroxylated monoclinic HfO₂(-111), with 2.3 terminal OH and 2.3 bridging OH per nm²", "note": "2p3/2 of Si in Si2Cl6, bonded to 3 Cl and Si, and to 2 O of the surface; counted from free Si2Cl6's Si bonded to 3 Cl and Si; its own record has a doubt; its sort is unchecked against measurements", "r²SCAN": -1.92, "HSE06": -1.86, "PBEsol": -1.97}], "agreement": {"margin": 0.1, "all methods": {"on_each_member's_sign": {"agree": 2, "disagree": 0}, "on_each_pair's_order": {"agree": 1, "disagree": 0}}, "HSE06 against r²SCAN": {"on_each_member's_sign": {"agree": 2, "disagree": 0}, "on_each_pair's_order": {"agree": 1, "disagree": 0}, "mean_difference": 0.045, "mean_absolute_difference_as_percent_of_the_mean_size": 2.5, "mean_absolute_difference_in_changes_between_members_as_percent_of_their_mean_size": 12.0}, "PBEsol against r²SCAN": {"on_each_member's_sign": {"agree": 2, "disagree": 0}, "on_each_pair's_order": {"agree": 1, "disagree": 0}, "mean_difference": -0.04, "mean_absolute_difference_as_percent_of_the_mean_size": 2.2, "mean_absolute_difference_in_changes_between_members_as_percent_of_their_mean_size": 8.0}}}, {"quantity": "Cl 2p3/2 binding energy from the clean face's vacuum level, in eV", "methods_and_checks": ["Plane-wave PAW DFT in VASP 6.6.1, as the difference of total energies with and without a core hole, corrected on a surface for the hole's periodic images. Each functional takes the same structure, which r²SCAN+rVV10 in our DFT code relaxed, mostly from a learned potential's proposal. Each element's binding energies are tied to one measured line, so the functionals' agreement on their size shows little, and it's their changes between members that test them. The runs have a frozen core, and on our test molecules r²SCAN's 2p shifts of Al, Si, P and S were on average 6 to 7% larger than all-electron PySCF's, by up to 0.6 eV, and some metals' were off by as large a share or more. A small shift whose initial- and final-state parts nearly cancel can be off by a larger one. A member with unlike atoms of an element gives the sort that its note names. Unless the quantity names an element, that atom can be of another element from one member to the next, as the one that binds comes first. Outside metals each face has its own zero, its vacuum level, so a change of binding energy between faces includes that of their potentials, and spectra wouldn't show it as it stands. Members can differ in their site and coverage, and their own records have the known errors."], "members": [{"member": "bare monoclinic HfO₂(-111)", "note": "2p3/2 of Cl in Si2Cl6, bonded to Si, and to Hf of the surface; the mean of 2 at 203.68 and 1 at 205.11 in r²SCAN; its sort is unchecked against measurements", "r²SCAN": 204.15, "HSE06": 204.15, "PBEsol": 204.16}, {"member": "hydroxylated monoclinic HfO₂(-111), with 2.3 terminal OH and 2.3 bridging OH per nm²", "note": "2p3/2 of Cl in Si2Cl6, bonded to Si, and to Hf of the surface; its own record has a doubt; its sort is unchecked against measurements", "r²SCAN": 203.58, "HSE06": 203.59, "PBEsol": 203.59}], "agreement": {"margin": 0.1, "all methods": {"on_each_member's_sign": {"agree": 2, "disagree": 0}, "on_each_pair's_order": {"agree": 1, "disagree": 0}}, "HSE06 against r²SCAN": {"on_each_member's_sign": {"agree": 2, "disagree": 0}, "on_each_pair's_order": {"agree": 1, "disagree": 0}, "mean_difference": 0.005, "mean_absolute_difference_as_percent_of_the_mean_size": 0.0, "mean_absolute_difference_in_changes_between_members_as_percent_of_their_mean_size": 1.8}, "PBEsol against r²SCAN": {"on_each_member's_sign": {"agree": 2, "disagree": 0}, "on_each_pair's_order": {"agree": 1, "disagree": 0}, "mean_difference": 0.01, "mean_absolute_difference_as_percent_of_the_mean_size": 0.0, "mean_absolute_difference_in_changes_between_members_as_percent_of_their_mean_size": 0.0}}}, {"quantity": "shift from free Si2Cl6's Cl bonded to Si, in eV", "methods_and_checks": ["Plane-wave PAW DFT in VASP 6.6.1, as the difference of total energies with and without a core hole, corrected on a surface for the hole's periodic images. Each functional takes the same structure, which r²SCAN+rVV10 in our DFT code relaxed, mostly from a learned potential's proposal. Each element's binding energies are tied to one measured line, so the functionals' agreement on their size shows little, and it's their changes between members that test them. The runs have a frozen core, and on our test molecules r²SCAN's 2p shifts of Al, Si, P and S were on average 6 to 7% larger than all-electron PySCF's, by up to 0.6 eV, and some metals' were off by as large a share or more. A small shift whose initial- and final-state parts nearly cancel can be off by a larger one. A member with unlike atoms of an element gives the sort that its note names. Unless the quantity names an element, that atom can be of another element from one member to the next, as the one that binds comes first. Outside metals each face has its own zero, its vacuum level, so a change of binding energy between faces includes that of their potentials, and spectra wouldn't show it as it stands. Members can differ in their site and coverage, and their own records have the known errors."], "members": [{"member": "bare monoclinic HfO₂(-111)", "note": "2p3/2 of Cl in Si2Cl6, bonded to Si, and to Hf of the surface; the mean of 2 at -2.78 and 1 at -1.35 in r²SCAN; counted from free Si2Cl6's Cl bonded to Si; its sort is unchecked against measurements", "r²SCAN": -2.3, "HSE06": -2.31, "PBEsol": -2.26}, {"member": "hydroxylated monoclinic HfO₂(-111), with 2.3 terminal OH and 2.3 bridging OH per nm²", "note": "2p3/2 of Cl in Si2Cl6, bonded to Si, and to Hf of the surface; counted from free Si2Cl6's Cl bonded to Si; its own record has a doubt; its sort is unchecked against measurements", "r²SCAN": -2.88, "HSE06": -2.87, "PBEsol": -2.83}], "agreement": {"margin": 0.1, "all methods": {"on_each_member's_sign": {"agree": 2, "disagree": 0}, "on_each_pair's_order": {"agree": 1, "disagree": 0}}, "HSE06 against r²SCAN": {"on_each_member's_sign": {"agree": 2, "disagree": 0}, "on_each_pair's_order": {"agree": 1, "disagree": 0}, "mean_difference": 0.0, "mean_absolute_difference_as_percent_of_the_mean_size": 0.4, "mean_absolute_difference_in_changes_between_members_as_percent_of_their_mean_size": 3.4}, "PBEsol against r²SCAN": {"on_each_member's_sign": {"agree": 2, "disagree": 0}, "on_each_pair's_order": {"agree": 1, "disagree": 0}, "mean_difference": 0.045, "mean_absolute_difference_as_percent_of_the_mean_size": 1.7, "mean_absolute_difference_in_changes_between_members_as_percent_of_their_mean_size": 1.7}}}, {"quantity": "shift from the substrate's own line, of a surface atom that the species has changed, in eV", "methods_and_checks": ["Plane-wave PAW DFT in VASP 6.6.1, as the difference of total energies with and without a core hole, corrected on a surface for the hole's periodic images. Each functional takes the same structure, which r²SCAN+rVV10 in our DFT code relaxed, mostly from a learned potential's proposal. Each element's binding energies are tied to one measured line, so the functionals' agreement on their size shows little, and it's their changes between members that test them. The runs have a frozen core, and on our test molecules r²SCAN's 2p shifts of Al, Si, P and S were on average 6 to 7% larger than all-electron PySCF's, by up to 0.6 eV, and some metals' were off by as large a share or more. A small shift whose initial- and final-state parts nearly cancel can be off by a larger one. A member with unlike atoms of an element gives the sort that its note names. Unless the quantity names an element, that atom can be of another element from one member to the next, as the one that binds comes first. Outside metals each face has its own zero, its vacuum level, so a change of binding energy between faces includes that of their potentials, and spectra wouldn't show it as it stands. Members can differ in their site and coverage, and their own records have the known errors."], "members": [{"member": "bare monoclinic HfO₂(-111)", "note": "4f7/2 of surface Hf bonded to 6 O, and to Cl of the species; its sort is unchecked against measurements", "r²SCAN": 0.2, "HSE06": 0.21, "PBEsol": 0.17}, {"member": "hydroxylated monoclinic HfO₂(-111), with 2.3 terminal OH and 2.3 bridging OH per nm²", "note": "4f7/2 of surface Hf bonded to 7 O, and to Cl of the species; its own record has a doubt; its sort is unchecked against measurements", "r²SCAN": 0.25, "HSE06": 0.26, "PBEsol": 0.2}], "agreement": {"margin": 0.1, "all methods": {"on_each_member's_sign": {"agree": 2, "disagree": 0}, "on_each_pair's_order": {"agree": 0, "disagree": 0, "too_close_to_tell": 1}}, "HSE06 against r²SCAN": {"on_each_member's_sign": {"agree": 2, "disagree": 0}, "on_each_pair's_order": {"agree": 0, "disagree": 0, "too_close_to_tell": 1}, "mean_difference": 0.01, "mean_absolute_difference_as_percent_of_the_mean_size": 4.4, "mean_absolute_difference_in_changes_between_members_as_percent_of_their_mean_size": null}, "PBEsol against r²SCAN": {"on_each_member's_sign": {"agree": 2, "disagree": 0}, "on_each_pair's_order": {"agree": 0, "disagree": 0, "too_close_to_tell": 1}, "mean_difference": -0.04, "mean_absolute_difference_as_percent_of_the_mean_size": 17.8, "mean_absolute_difference_in_changes_between_members_as_percent_of_their_mean_size": null}}}]}